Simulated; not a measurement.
{"formula": "CdInBr3", "space_group": "Pnma", "property": "electric field gradients and quadrupole couplings", "method": {"name": "r²SCAN+rVV10", "program": "dft", "known_error": "In our tests on 74 crystals, 83 quadrupole couplings of various elements lay typically 10% from the measured ones, and within 25% four times in five, though small ones can be far off."}, "notes": ["The gradients are for atoms at rest. Vzz is the tensor's principal value of largest size. A coupling is the size of eQVzz/h, for the isotope's tabulated quadrupole moment Q (Stone, IAEA, INDC(NDS)-0833, 2021). A site's number counts its element's sites in the structure's order.", "Spin–orbit coupling is left out, which can move the gradients at and beside In. In our tests it moved some heavy elements' by next to nothing, and Bi's in Bi₂Se₃ by over half.", "The remaining notes are on the crystal's structure and ground state.", "The gap of a halide in r²SCAN+rVV10 is typically 25 to 35% too narrow, by our tests."], "caution": "Some of these results are doubtful; see the notes after them.", "values": {"sites": {"Cd": {"Vzz_1e21_V_per_m2": 2.22, "asymmetry": 0.83}, "In": {"Vzz_1e21_V_per_m2": -1.95, "asymmetry": 0.42, "isotope": "115In", "quadrupole_coupling_size_MHz": 36.4, "highest_NQR_line_MHz": 5.97}, "Br1": {"Vzz_1e21_V_per_m2": -4.59, "asymmetry": 0.34, "Vzz_axis": "at 84° to its shortest bond (to Cd)", "isotope": "79Br", "quadrupole_coupling_size_MHz": 34.3, "highest_NQR_line_MHz": 17.5}, "Br2": {"Vzz_1e21_V_per_m2": -14.3, "asymmetry": 0.45, "Vzz_axis": "at 83° to its shortest bond (to Cd)", "isotope": "79Br", "quadrupole_coupling_size_MHz": 107, "highest_NQR_line_MHz": 55.1}, "Br3": {"Vzz_1e21_V_per_m2": 9.94, "asymmetry": 0.94, "Vzz_axis": "towards a neighbouring Cd", "isotope": "79Br", "quadrupole_coupling_size_MHz": 74.2, "highest_NQR_line_MHz": 42.2}}}, "structure": {"cell": {"a": 9.42, "b": 4.086, "c": 15.302}, "sites": [["Cd", "4c", 0.167, 0.25, 0.0558], ["In", "4c", 0.4547, 0.25, 0.8236], ["Br", "4c", 0.0237, 0.25, 0.8941], ["Br", "4c", 0.1639, 0.25, 0.4932], ["Br", "4c", 0.2893, 0.25, 0.2148]], "relaxed_in": "r²SCAN+rVV10", "starting_structure": "a calculated one from the Materials Project"}, "ground_state": {"method": "r²SCAN+rVV10", "program": "dft", "energy_above_hull_meV_per_atom": 0, "magnetic_order": "none"}, "notes_on_the_results": {"notes": ["By Löwdin's projections, Br1's p orbital along the axis of Vzz holds 1.88 electrons, and the two across it 1.85 each on average; Br2's p orbital along the axis of Vzz holds 1.89 electrons, and the two across it 1.82 each on average; Br3's p orbital along the axis of Vzz holds 1.81 electrons, and the two across it 1.82 each on average. These counts move charge from anions to cations, so they compare only between sites with like neighbours, and to about 0.03 electron. In our tests an imbalance of under 0.2 electron followed the gradient poorly.", "Where the asymmetry is near 1, Vzz's sign and axis say little."]}, "run_times": {"this_property": ["r²SCAN+rVV10 single point with electric field gradients (20 atoms, 72 k-points): 15 s on 16 vCPUs (AMD EPYC).", "r²SCAN+rVV10 single point (20 atoms, 72 k-points): 21 s on 16 vCPUs (AMD EPYC).", "Together these used 9.6 vCPU-minutes."]}}